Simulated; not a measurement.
{"formula": "Zr3Ir", "space_group": "I-42m", "property": "Mössbauer parameters", "of": {"nucleus": "193Ir"}, "method": {"name": "r²SCAN", "program": "dft", "known_error": "These runs use the DFT code's usual PAW data, as the ground state did."}, "notes": ["The hyperfine field rests on the calculated magnetic order, leaves out its orbital and dipolar parts, which can be as large, and isn't given as a value. It has hardly been tested at this nucleus, and may be several times off.", "Spin–orbit coupling is left out, which can move the gradients at and beside Ir. In our tests it moved some heavy elements' by next to nothing, and Bi's in Bi₂Se₃ by over half.", "The gradients are those of the magnetic state, whose order, uneven filling of the orbitals or slight distortion can give a site a gradient or an asymmetry that the structure's symmetry forbids."], "caution": "The crystal's structure or ground state is in some doubt; see the notes after the results.", "structure": {"cell": {"a": 10.765, "c": 5.739}, "sites": [["Zr", "8f", 0.354, 0, 0], ["Zr", "8i", 0.096, 0.096, 0.2388], ["Zr", "8i", 0.2053, 0.2053, 0.7446], ["Ir", "8g", 0.2922, 0, 0.5]], "relaxed_in": "r²SCAN", "starting_structure": "a measured one from the Crystallography Open Database"}, "values": {"sites": {"Ir": {"isomer_shift_mm_per_s": 2.59, "quadrupole_splitting_mm_per_s": 3.97, "Vzz_1e21_V_per_m2": 23.4, "asymmetry": 0.79, "Vzz_axis": "at right angles to c", "contact_hyperfine_field_T": null}}}, "ground_state": {"method": "r²SCAN", "program": "dft", "energy_above_hull_meV_per_atom": 1, "magnetic_order": "ferromagnetic"}, "notes_on_the_results": {"notes": ["The parameters are for atoms at rest. Velocities are for the γ ray of 73 keV. The splitting has the sign of eQVzz, for the ground level's tabulated quadrupole moment Q of +751 mb (Stone, IAEA, INDC(NDS)-0833, 2021).", "At Ir the calculation gives a contact hyperfine field of +3.1 T, counted as positive along the crystal's net spin moment.", "By Löwdin's projections in the DFT code, Ir's d orbitals hold 7.97 electrons, and dxy + dx²−y² − (dxz + dyz)/2 − dz² is −0.01, with z along the axis of Vzz. These counts move charge from anions to cations, so they compare only between sites with like neighbours, and to about 0.03 electron. A positive imbalance makes Vzz more positive, but uneven p orbitals, which aren't counted, often outweigh it.", "The isomer shift is against Ir metal, from the density at the nucleus by a straight line that is fitted to the measured shifts of 7 sites. So few sites make the known error itself unsure, and five of them are complex ions, which we calculated in salts of our own choice.", "The remaining notes are on the crystal's structure and ground state.", "Learned potentials relaxed some other structures of this formula and put them higher, and DFT didn't calculate them, so one may still be lower.", "DFT often gives a metal weak moments that the real one lacks, so this one's may not be real."]}, "run_times": {"this_property": ["r²SCAN single point with electric field gradients (16 atoms, 648 k-points, spin-polarised): 2.6 min on 16 vCPUs (Intel Xeon).", "r²SCAN single point with electric field gradients on a coarser k-mesh as a check (16 atoms, 320 k-points, spin-polarised): 4.1 min on 4 vCPUs (Intel Xeon).", "r²SCAN single point (16 atoms, 320 k-points, spin-polarised): 86 s on 16 vCPUs (AMD EPYC).", "Together these used 82 vCPU-minutes."]}}